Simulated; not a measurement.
{"material": "amorphous Ta₇₄Si₂₆ oxide", "nominal_atomic_percent": {"O": 70.33, "Si": 7.72, "Ta": 21.96}, "how_its_cells_were_made": "The learned potential PET-MAD-S 1.6 cooled 6 melts of about 100 atoms (starting temperature 4300 to 4500 K) at 95 to 99 K/ps, with its pressure corrected to DFT's, to 45% of their starting temperature, and then to 300 K in a few ps. VASP, in r²SCAN+rVV10 without spin, then relaxed each glass's atoms and volume at 0 K. Springs kept the hot anions from pairing. So fast a quench leaves more disorder than a real glass has, and the composition may really crystallise or unmix.", "cell": "Number 2 of 6. One cell's values scatter about the glass's.", "atoms_in_the_cell": {"O": 71, "Si": 8, "Ta": 22}, "structure": {"method": "A learned potential's quench, last relaxed in r²SCAN+rVV10 by our DFT code.", "cubic_cell_side_angstrom": 11.602, "positions_angstrom": {"O": [[6.41, 1.0, 8.64], [10.66, 3.62, 11.16], [5.72, 2.96, 3.74], [2.86, 9.81, 2.56], [10.38, 7.34, 4.58], [5.65, 9.95, 3.73], [8.4, 10.72, 6.0], [8.78, 8.88, 11.13], [6.4, 4.69, 1.8], [0.24, 1.4, 9.54], [7.83, 6.69, 1.0], [5.79, 10.21, 6.63], [1.81, 0.07, 4.38], [10.93, 2.57, 3.1], [7.33, 4.04, 8.82], [5.41, 5.84, 3.97], [3.42, 8.01, 4.43], [0.62, 9.95, 1.18], [8.17, 11.35, 2.87], [1.21, 7.19, 5.63], [5.9, 0.91, 2.14], [5.59, 5.24, 10.37], [9.41, 4.77, 4.48], [10.48, 10.66, 10.71], [8.29, 1.61, 7.08], [9.99, 8.58, 8.69], [1.28, 5.13, 9.9], [2.76, 2.83, 11.07], [8.24, 2.49, 2.09], [5.05, 7.63, 1.73], [4.01, 0.74, 7.62], [2.38, 7.18, 1.31], [3.76, 1.75, 5.07], [4.96, 10.36, 0.92], [10.01, 5.88, 9.74], [7.27, 5.62, 6.02], [11.25, 2.65, 6.17], [7.36, 9.04, 1.81], [5.3, 5.65, 7.88], [3.73, 5.01, 0.66], [8.64, 8.06, 6.58], [9.95, 8.37, 1.59], [3.02, 9.74, 11.32], [5.51, 7.65, 5.98], [10.04, 2.91, 8.48], [3.42, 5.8, 5.91], [3.33, 10.2, 5.99], [1.38, 0.88, 7.08], [5.58, 2.73, 0.25], [11.14, 9.25, 6.21], [7.36, 11.1, 0.13], [10.45, 11.47, 7.59], [2.35, 3.18, 2.0], [10.99, 11.43, 3.11], [0.54, 5.21, 1.13], [8.97, 1.75, 4.53], [6.19, 1.13, 5.61], [9.79, 5.84, 6.96], [7.45, 6.66, 8.97], [2.22, 5.74, 3.61], [0.07, 7.51, 11.07], [0.72, 1.6, 0.64], [5.29, 3.64, 6.13], [4.62, 2.78, 9.27], [4.39, 0.24, 10.23], [8.94, 1.19, 10.09], [8.07, 10.52, 8.57], [3.08, 0.65, 0.91], [7.75, 6.98, 3.71], [0.64, 9.01, 3.89], [9.82, 0.92, 0.86]], "Si": [[4.79, 1.2, 8.96], [2.58, 6.7, 4.9], [3.86, 11.15, 11.58], [2.26, 2.08, 0.8], [5.25, 2.38, 5.16], [0.02, 8.15, 5.12], [6.41, 5.41, 8.99], [8.42, 8.16, 1.0]], "Ta": [[9.56, 9.69, 7.15], [10.97, 9.07, 0.16], [6.39, 6.43, 2.45], [3.48, 8.64, 1.27], [11.51, 5.49, 10.88], [5.34, 5.57, 5.97], [1.09, 10.56, 3.06], [8.57, 10.8, 10.42], [6.5, 10.72, 2.15], [9.55, 1.01, 2.73], [2.24, 5.16, 1.83], [6.45, 2.76, 2.03], [2.87, 0.4, 6.05], [4.45, 3.8, 10.91], [10.2, 3.09, 4.68], [4.8, 9.15, 5.25], [8.28, 2.41, 8.69], [10.84, 1.81, 11.11], [8.78, 6.44, 5.21], [11.31, 1.47, 7.73], [6.98, 11.6, 6.9], [9.22, 6.85, 8.37]]}}, "density": {"method": "The volume that VASP's r²SCAN+rVV10 gave after the learned potential's quench.", "known_error": "It was 4% from the measured density (root mean square) in 45 oxide glasses and dense films.", "g_per_cm3": 5.68}, "thermal_conductivity": {"method": "Calculated by the harmonic theory of Allen and Feldman, in r²SCAN+rVV10 without spin, by our plane-wave PAW DFT code. That relaxed the cell's atoms again at its volume, to 0.003 eV/Å, and found its force constants by perturbation theory, at 500 eV and Γ. They were interpolated to 4×4×4 wavevectors, with the long-ranged forces of the Born charges. A mode's diffusivity sums its couplings to the others by the heat flux, and we gave that sum's delta function a Gaussian's standard deviation of 1.1 meV, which is four spacings of the lower half of the modes. The modes have Bose–Einstein statistics, and the structure is frozen at every temperature. Anharmonicity, the long free paths of sound waves, any electrons' heat and a film's interfaces are left out.", "known_error": "It usually reads low, and it failed its check on films. For about 55 bulk oxide glasses at room temperature, it gave a median 0.8 of the measured value, and 0.65 to 1.1 for eight in ten. About a quarter of those were measured as diffusivities, which we multiplied by our own heat capacities. For 19 oxide and nitride films the median was 0.8 too, but that range was 0.5 to 1.6, and it predicted the changes between one laboratory's films no better than assuming none. In–Zn and In–Ga–Zn oxides read 0.45 to 0.75, and no oxide of Hf or Zr could be checked. Other temperatures are nearly unchecked, and the cold values can be much lower still, as Si₃N₄'s was at 100 K.", "at_300_k_w_per_m_k": 0.566, "along_x_y_and_z_at_300_k_w_per_m_k": [0.605, 0.596, 0.498], "by_temperature_w_per_m_k": {"100 K": 0.315, "150 K": 0.41, "200 K": 0.477, "250 K": 0.527, "300 K": 0.566, "400 K": 0.621, "500 K": 0.656, "600 K": 0.679}}, "dielectric_response": {"method": "Perturbation theory in r²SCAN+rVV10 by our DFT code, on a shifted 2×2×2 mesh, with the ions' part from the harmonic modes at Γ. One soft mode can dominate that part in a cell.", "known_error": "These weren't themselves checked against measurements. In 356 oxide cells both constants were a median 2% above those of a method in VASP, whose static constant erred by about 25% against measured oxides. That one was 1.6 to 1.8 times too high for five of nine films with much La or Zr, and only 0.4 to 0.6 of the four highest measured constants, those of Nb₂O₅, SrTa₂O₆, LaLuO₃ and a bismuth borate.", "electronic_dielectric_constant": 3.37, "static_dielectric_constant": 11.9, "mean_born_charges_e": {"O": -2.2, "Si": 3.85, "Ta": 5.7}}, "run_times": ["r²SCAN+rVV10 relaxation, perturbation theory with a field and Allen–Feldman sums in our DFT code (101 atoms): 708 s on 16 vCPUs (AMD EPYC)."]}